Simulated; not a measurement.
{"formula": "LaAu2Ge2", "space_group": "I4/mmm", "property": "sound speeds, the Debye temperature, and rough estimates of the thermal conductivity", "method": {"name": "Christoffel's equation for sound, starting from the crystal as relaxed in MS2", "program": "VASP 6.6.1", "run_in": "MS2", "by_quantity": ["Debye temperature, longitudinal speed of sound, transverse speed of sound: MS2, from the elastic constants"], "in_general": "The elastic constants, from strained cells in the ground state's own method, give the speeds and the Debye temperature. Cahill's model gives the conductivity of a glass, and Slack's formula a rough one for the crystal, with no scattering calculated and the anharmonicity guessed from Poisson's ratio. In our test on 51 measured crystals, with r²SCAN's elastic constants, Slack's was typically off by a factor of 2.6, either way. The ground state's own program gives the stresses. Our own scripts fit the elastic constants to them, and apply the published formulas."}, "structure": {"cell": {"a": 4.419, "c": 10.413}, "sites": [["La", "2a", 0, 0, 0], ["Au", "4d", 0, 0.5, 0.25], ["Ge", "4e", 0, 0, 0.3819]], "relaxed_in": "MS2", "starting_structure": "a calculated one from the Alexandria database"}, "values": {"longitudinal_sound_speed_of_a_polycrystal_in_km/s": 3.79, "shear_sound_speed_of_a_polycrystal_in_km/s": 1.95, "Debye_mean_of_the_sound_speeds_in_km/s": 2.17, "highest_sound_speed_in_any_direction_in_km/s": 4.01, "lowest_sound_speed_in_any_direction_in_km/s": 1.59, "acoustic_impedance_of_a_polycrystal_in_MRayl": 42.0, "Debye_temperature_from_the_elastic_constants_in_K": 236, "least_lattice_thermal_conductivity_at_300_K_by_Cahill's_model_in_W/(m_K)": 0.55, "lattice_thermal_conductivity_at_300_K_by_Slack's_formula_in_W/(m_K)": null}, "notes_on_the_results": {"notes": ["Sound, from the elastic constants by VASP's MS2: in a polycrystal 3.79 km/s lengthwise and 1.95 in shear, from a bulk modulus of 103 GPa, a shear modulus of 42.0 GPa and a density of 11.08 g/cm³. Its acoustic impedance is 42.0 MRayl.", "The three waves' speeds in km/s are 3.83, 2.19 and 1.59 along a; 3.79, 2.19 and 2.19 along c. Over all directions they range from 1.59 to 4.01.", "Debye temperature: 236 K, from a mean speed of 2.17 km/s, which is over the single crystal's directions and weights the slowest waves most.", "Cahill's model gives 0.55 W/(m K) at 300 K for the conductivity that its lattice would have as a glass, which is roughly the least that it could have.", "In MS2 it is a metal, whose electrons carry and scatter heat, so Slack's estimate is left out."]}, "run_times": {"this_calculation": ["The learned potential PET-OMat, finite-difference Hessian to precondition DFT's relaxation, 4 runs (5 atoms): 15 to 16 s each on 4 vCPUs (AMD EPYC), summing to 61 s.", "VASP, MS2 relaxation in a fixed cell for the elastic constants, 4 runs (5 atoms, 15×15×15 k-mesh): from 15 min (3 steps) to 57 min (4 steps) on 32 vCPUs (AMD EPYC), summing to 2.3 h.", "Together these used 73 vCPU-hours."]}}